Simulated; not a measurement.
{"material": "amorphous SiO₂/largely crystalline HfO₂ with an oxide layer of 50% Al and 50% Ta", "family": "dipole layers between amorphous silica and largely crystalline hafnia", "design": {"dopant": "Ta", "codopant": "Al", "share": 50}, "added_cations_1e14_per_cm2": {"Al": 3.63, "Ta": 3.63}, "method": "Learned potentials made this structure. NEP89 quenched the two films, and PET-MAD relaxed them, and then, with every mass set to 25 u, melted the middle of the stack at 5000 K, held it at 3200 K for 4.5 ps, cooled it to 1400 K in 9 ps and then to 100 K, and relaxed it. r²SCAN at 500 eV (PAW, Γ point, dipole correction) then relaxed it for up to 12 steps, towards 0.12 eV/Å. Atoms tagged 0 stayed where the potentials put them, and those tagged 2 moved as one body. The undoped stacks' and crystalline oxides' values were calculated beforehand in the DFT code, with the same PAW files. A threshold shift is the vacuum step of a blank, which is the same stack with a layer of HfO₂, less this stack's.", "check_against_measurements": "This method missed its check: for six elements, differences between mean shifts were 0.32 V off, where 0.25 was allowed and predicting no change gives 0.44. That supports a large change's direction, and not its size. The other quantities are unchecked. Measured with Al alone, in other stacks: +40 mV for each 10¹⁴/cm² (Suarez-Segovia et al., IEEE Electron Device Letters), and +0.12 V for 0.56 nm of its oxide (Zheng et al., IEEE Transactions on Electron Devices, 2022).", "limits": "There is no silicon channel, gate metal or fixed charge, and the layer was put at the interface by hand. The potentials have no explicit long-range electrostatics. PET-MAD's energies favour large dipoles more than r²SCAN's do, so it probably exaggerates differences between layers. The slab's free faces can set its gap. The melt's height is fixed by an assumed volume for each oxide, which the added thickness mostly repeats.", "note": "This is one small glass. Its step scatters from glass to glass by 0.6 to 1.2 V, depending on the layer, so only the mean of many is a prediction. A state's shares are as the DFT code divides it among the atoms, and another division would give other shares.", "zero_of_the_shifts": "The blank only adds HfO₂ to HfO₂, which should shift nothing, yet its vacuum step lies 0.26 ± 0.05 V from that of the stack with no layer, for an unknown cause. So the zero of these shifts is unsure by about that much, and those from the blank were mostly more negative than the measured ones.", "threshold_shift_of_all_cells_V": {"mean": 0.101, "standard_error": 0.066, "cells": 125, "mean_from_the_stack_with_no_layer": 0.368}, "r2SCAN": {"vacuum_step_hafnia_less_silica_eV": -1.528, "slab_gap_eV": 3.978, "highest_filled_state_shares": {"Si": 0.0, "O": 0.94, "Hf": 0.05, "Ta": 0.0, "Al": 0.0}, "lowest_empty_state_shares": {"Si": 0.0, "O": 0.36, "Hf": 0.14, "Ta": 0.5, "Al": 0.01}, "threshold_shift_V": 0.001, "largest_force_left_eV_per_angstrom": 0.092, "dopants": {"Al": {"effective_coordination_number": 4.23, "oxygen_bond_angstrom": 1.799, "share_of_its_oxygens_on_Si": 0.19, "share_of_its_oxygens_on_Hf": 0.69}, "Ta": {"effective_coordination_number": 4.79, "oxygen_bond_angstrom": 1.927, "share_of_its_oxygens_on_Si": 0.2, "share_of_its_oxygens_on_Hf": 0.7}}, "Si_O_Si_bridges": 44, "oxygens_on_one_Si": 8, "O_O_bonds": 0}, "structure_from_the_learned_potentials": {"cell_angstrom": [10.5, 10.5, 29.0], "elements": "Si O O O O O O O O O Si O Si O O Si Si Si O O O O Si O O O O O Si O O Si O O O Si Si O O O O O O O O Si O Si O O Si Si Si O Si Si Si Si O O Si O O Si O O O Si O O Si O O O Hf Hf Hf O O Hf Hf O O O O Hf O O O Hf O O Hf O O O Hf O O Hf Hf Hf O Hf O O O O Hf O Hf O O O Hf Hf O O O O Hf O Hf O Hf O O O O Hf O O O O O O O Hf O O O O Hf Hf O O O O O Ta Ta O Ta O O O O O Al Ta O O Al Al Al O O O", "tags": "101111111000101100001001001001001111110001001000101111111000110011000111211211111111222211121212121221211221222221112122212122121222112111211222111111111111111111111111", "positions_angstrom": [[6.557, 4.387, 11.573], [1.604, 3.578, 8.545], [9.086, 1.522, 9.611], [2.708, 1.509, 13.277], [7.76, 5.448, 11.81], [8.11, 9.684, 9.749], [7.183, 0.224, 12.086], [5.821, 4.73, 10.172], [5.566, 9.523, 10.402], [5.848, 6.997, 8.908], [1.526, 3.075, 7.012], [8.261, 9.441, 5.281], [6.753, 1.733, 12.5], [1.726, 1.472, 6.947], [9.764, 7.057, 11.987], [0.666, 7.837, 11.82], [8.939, 3.014, 5.927], [4.393, 4.19, 6.954], [9.164, 0.213, 7.404], [5.529, 4.785, 5.895], [3.747, 0.933, 10.538], [5.599, 0.946, 6.109], [9.341, 0.075, 5.786], [8.784, 8.84, 14.089], [7.541, 5.536, 7.465], [2.897, 3.779, 6.348], [5.105, 1.759, 12.568], [0.413, 10.182, 5.524], [8.28, 0.438, 8.724], [1.912, 6.815, 12.159], [4.138, 5.215, 8.187], [7.196, 8.347, 5.913], [0.416, 2.825, 10.82], [7.36, 8.092, 11.654], [0.952, 0.421, 9.872], [10.326, 1.319, 10.64], [1.453, 9.453, 9.408], [5.543, 4.474, 12.803], [1.435, 9.415, 7.764], [3.192, 10.084, 5.876], [8.231, 4.339, 5.224], [9.926, 0.628, 12.039], [5.116, 2.912, 7.65], [6.744, 0.899, 8.439], [8.411, 6.764, 9.642], [7.1, 5.345, 5.905], [7.702, 2.66, 6.951], [7.386, 6.855, 8.409], [2.965, 9.11, 9.861], [7.171, 6.848, 5.225], [1.363, 3.895, 10.098], [4.89, 5.826, 9.459], [3.786, 0.943, 12.177], [7.174, 2.868, 11.416], [4.239, 10.073, 9.702], [8.341, 6.842, 11.269], [7.064, 9.521, 10.979], [1.708, 10.411, 6.508], [7.702, 8.119, 7.442], [9.097, 1.572, 5.135], [2.711, 2.234, 14.784], [2.673, 4.157, 11.108], [4.488, 10.1, 8.105], [6.295, 1.896, 7.248], [0.616, 8.368, 10.269], [3.943, 9.83, 12.528], [5.653, 8.899, 5.931], [4.717, 10.113, 6.496], [10.487, 3.394, 6.438], [1.047, 5.518, 10.098], [2.415, 5.797, 11.006], [3.767, 6.453, 10.426], [4.676, 5.925, 23.865], [1.243, 5.419, 20.153], [4.709, 7.528, 18.866], [6.115, 9.428, 22.338], [1.08, 4.687, 16.126], [1.451, 3.247, 14.829], [0.676, 6.845, 16.13], [9.581, 0.924, 19.858], [3.748, 10.161, 16.975], [3.065, 8.29, 17.746], [5.849, 2.148, 20.244], [7.894, 0.652, 18.66], [2.235, 5.927, 23.813], [0.865, 2.428, 22.333], [9.927, 9.427, 23.864], [5.0, 0.678, 22.047], [2.614, 1.143, 16.027], [7.019, 2.624, 18.668], [2.746, 0.482, 18.578], [10.249, 7.678, 22.05], [4.296, 0.823, 19.898], [5.002, 7.676, 22.051], [4.572, 9.344, 19.967], [10.251, 4.178, 22.049], [9.096, 0.814, 16.507], [2.235, 2.428, 23.806], [6.944, 8.44, 19.196], [8.781, 4.176, 23.442], [6.118, 2.427, 22.343], [1.738, 2.239, 18.312], [9.927, 5.927, 23.864], [8.785, 7.898, 19.866], [9.454, 1.244, 14.645], [5.001, 4.176, 22.05], [2.276, 0.675, 21.851], [3.35, 5.72, 18.309], [0.866, 5.928, 22.338], [2.235, 9.431, 23.811], [3.528, 4.175, 23.439], [7.486, 2.43, 23.82], [7.529, 4.173, 21.858], [5.522, 8.768, 17.12], [3.257, 4.776, 20.06], [9.952, 4.392, 19.68], [7.528, 0.683, 21.858], [3.227, 2.785, 19.662], [7.528, 7.677, 21.857], [4.676, 9.426, 23.862], [3.529, 0.676, 23.436], [8.636, 2.774, 19.898], [6.115, 5.926, 22.34], [4.905, 6.027, 20.252], [3.53, 7.676, 23.44], [7.485, 9.431, 23.811], [9.953, 9.504, 20.295], [2.278, 4.179, 21.852], [5.352, 3.634, 17.971], [8.78, 7.677, 23.44], [9.929, 2.426, 23.862], [10.249, 0.677, 22.046], [9.503, 7.891, 18.056], [0.632, 2.368, 20.16], [4.676, 2.425, 23.865], [4.099, 3.139, 15.029], [7.888, 2.546, 16.717], [9.452, 8.056, 16.131], [7.486, 5.928, 23.813], [0.02, 9.756, 15.718], [9.077, 6.012, 20.245], [2.278, 7.677, 21.856], [0.866, 9.427, 22.337], [8.781, 0.677, 23.441], [6.989, 2.31, 13.983], [4.887, 10.455, 15.164], [6.128, 4.496, 15.554], [7.96, 9.649, 16.612], [0.354, 3.934, 17.899], [9.992, 10.135, 13.755], [4.341, 4.646, 16.789], [5.346, 0.607, 18.073], [7.934, 4.577, 16.356], [10.468, 1.094, 18.005], [2.94, 5.776, 15.766], [5.379, 6.32, 17.188], [7.832, 6.652, 16.047], [8.03, 4.597, 18.205], [6.769, 9.81, 17.996], [4.36, 9.054, 14.179], [2.907, 8.677, 15.281], [0.859, 9.018, 12.912], [2.363, 7.353, 16.384], [5.63, 3.428, 14.172], [6.228, 7.414, 16.102], [2.684, 3.597, 17.137], [5.598, 7.712, 14.489], [9.578, 4.597, 15.569]]}, "structure_after_r2SCAN": {"cell_angstrom": [10.5, 10.5, 29.0], "elements": "Si O O O O O O O O O Si O Si O O Si Si Si O O O O Si O O O O O Si O O Si O O O Si Si O O O O O O O O Si O Si O O Si Si Si O Si Si Si Si O O Si O O Si O O O Si O O Si O O O Hf Hf Hf O O Hf Hf O O O O Hf O O O Hf O O Hf O O O Hf O O Hf Hf Hf O Hf O O O O Hf O Hf O O O Hf Hf O O O O Hf O Hf O Hf O O O O Hf O O O O O O O Hf O O O O Hf Hf O O O O O Ta Ta O Ta O O O O O Al Ta O O Al Al Al O O O", "tags": "101111111000101100001001001001001111110001001000101111111000110011000111211211111111222211121212121221211221222221112122212122121222112111211222111111111111111111111111", "positions_angstrom": [[6.568, 4.376, 11.532], [1.604, 3.578, 8.545], [9.089, 1.54, 9.587], [2.62, 1.624, 13.117], [7.77, 5.433, 11.798], [8.111, 9.694, 9.759], [7.163, 0.218, 12.097], [5.857, 4.708, 10.118], [5.555, 9.539, 10.413], [5.848, 6.997, 8.908], [1.526, 3.075, 7.012], [8.261, 9.441, 5.281], [6.723, 1.727, 12.492], [1.726, 1.472, 6.947], [9.771, 7.044, 11.968], [0.667, 7.835, 11.797], [8.939, 3.014, 5.927], [4.393, 4.19, 6.954], [9.164, 0.213, 7.404], [5.529, 4.785, 5.895], [3.76, 1.009, 10.44], [5.599, 0.946, 6.109], [9.341, 0.075, 5.786], [8.733, 8.865, 13.964], [7.541, 5.536, 7.465], [2.897, 3.779, 6.348], [5.066, 1.772, 12.532], [0.413, 10.182, 5.524], [8.28, 0.438, 8.724], [1.925, 6.823, 12.138], [4.138, 5.215, 8.187], [7.196, 8.347, 5.913], [0.414, 2.839, 10.816], [7.35, 8.078, 11.63], [0.962, 0.442, 9.854], [10.327, 1.337, 10.613], [1.454, 9.468, 9.402], [5.513, 4.484, 12.722], [1.435, 9.415, 7.764], [3.192, 10.084, 5.876], [8.231, 4.339, 5.224], [9.921, 0.619, 11.992], [5.116, 2.912, 7.65], [6.744, 0.899, 8.439], [8.419, 6.76, 9.634], [7.1, 5.345, 5.905], [7.702, 2.66, 6.951], [7.386, 6.855, 8.409], [2.963, 9.139, 9.872], [7.171, 6.848, 5.225], [1.365, 3.903, 10.094], [4.906, 5.814, 9.451], [3.728, 1.015, 12.077], [7.178, 2.852, 11.413], [4.24, 10.097, 9.692], [8.34, 6.833, 11.259], [7.055, 9.52, 10.979], [1.708, 10.411, 6.508], [7.702, 8.119, 7.442], [9.097, 1.572, 5.135], [2.57, 2.312, 14.633], [2.677, 4.152, 11.104], [4.488, 10.1, 8.105], [6.295, 1.896, 7.248], [0.616, 8.376, 10.254], [3.79, 9.903, 12.405], [5.653, 8.899, 5.931], [4.717, 10.113, 6.496], [10.487, 3.394, 6.438], [1.07, 5.529, 10.081], [2.433, 5.791, 10.997], [3.799, 6.437, 10.441], [4.381, 5.977, 23.698], [1.016, 5.468, 19.963], [4.594, 7.574, 18.729], [5.82, 9.48, 22.171], [0.926, 4.736, 15.98], [1.325, 3.34, 14.649], [0.545, 6.877, 16.054], [9.37, 0.968, 19.703], [3.577, 10.196, 16.793], [2.932, 8.336, 17.652], [5.63, 2.204, 20.082], [7.686, 0.675, 18.524], [1.94, 5.979, 23.647], [0.57, 2.48, 22.166], [9.632, 9.479, 23.698], [4.705, 0.73, 21.88], [2.437, 1.195, 15.838], [6.831, 2.669, 18.53], [2.583, 0.536, 18.395], [9.954, 7.73, 21.883], [4.117, 0.865, 19.714], [4.706, 7.728, 21.885], [4.505, 9.414, 19.863], [9.956, 4.23, 21.882], [8.916, 0.851, 16.376], [1.94, 2.48, 23.639], [6.748, 8.402, 18.984], [8.486, 4.228, 23.275], [5.823, 2.479, 22.176], [1.547, 2.289, 18.163], [9.632, 5.979, 23.698], [8.576, 7.909, 19.755], [9.375, 1.265, 14.548], [4.706, 4.228, 21.884], [1.981, 0.727, 21.684], [3.181, 5.754, 18.171], [0.571, 5.98, 22.172], [1.94, 9.483, 23.645], [3.233, 4.227, 23.272], [7.191, 2.482, 23.654], [7.234, 4.225, 21.691], [5.352, 8.815, 16.939], [3.05, 4.825, 19.921], [9.746, 4.437, 19.505], [7.233, 0.735, 21.691], [3.015, 2.85, 19.514], [7.232, 7.729, 21.69], [4.381, 9.478, 23.695], [3.234, 0.728, 23.27], [8.426, 2.814, 19.756], [5.82, 5.978, 22.174], [4.739, 6.062, 20.106], [3.235, 7.728, 23.273], [7.19, 9.483, 23.645], [9.732, 9.545, 20.136], [1.983, 4.231, 21.686], [5.175, 3.682, 17.848], [8.485, 7.729, 23.274], [9.634, 2.478, 23.695], [9.954, 0.729, 21.88], [9.33, 7.862, 17.96], [0.411, 2.426, 20.006], [4.381, 2.477, 23.698], [3.965, 3.195, 14.915], [7.737, 2.592, 16.605], [9.312, 8.065, 16.049], [7.191, 5.98, 23.647], [-0.098, 9.761, 15.679], [8.868, 6.033, 20.148], [1.983, 7.729, 21.689], [0.57, 9.479, 22.17], [8.486, 0.729, 23.274], [6.901, 2.321, 13.977], [4.714, 10.466, 14.99], [5.98, 4.538, 15.437], [7.809, 9.668, 16.478], [0.162, 3.939, 17.72], [9.974, 10.136, 13.709], [4.187, 4.684, 16.639], [5.174, 0.638, 17.898], [7.798, 4.62, 16.21], [10.281, 1.129, 17.868], [2.804, 5.827, 15.626], [5.22, 6.364, 17.046], [7.673, 6.702, 15.913], [7.888, 4.665, 18.055], [6.589, 9.831, 17.838], [4.175, 9.051, 14.028], [2.759, 8.714, 15.203], [0.858, 9.008, 12.897], [2.233, 7.383, 16.302], [5.519, 3.425, 14.08], [6.064, 7.452, 15.942], [2.509, 3.642, 16.989], [5.445, 7.739, 14.325], [9.428, 4.672, 15.4]]}, "run_times": ["melt and quench of 2 cells with the learned potential PET-MAD, 64 runs (168 atoms): 2,241 to 5,120 s each on 4 vCPUs (AMD EPYC, Intel Xeon).", "r²SCAN relaxation, 128 runs (168 atoms): 85 to 1,260 s each on 16 vCPUs (AMD EPYC, Intel Xeon).", "HSE06 single point, 3 runs (168 atoms): 426 to 1,190 s each on 16 vCPUs (AMD EPYC, Intel Xeon)."]}